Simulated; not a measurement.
{"formula": "Ba5GaIr2O11", "space_group": "Pnma", "property": "band gap", "method": {"name": "HSE06, without phonons or spin–orbit coupling", "program": "The DFT code (and the DFT code for the ground state's spin–orbit coupling)", "known_error": "In our one test on a magnet of a 4d or 5d metal HSE06's gap was about 2 eV wider than the measured one, and in 44 magnetic insulators of 3d metals it missed by 0.7 eV on average."}, "notes": ["Whether the gap is direct is judged in the zone of the magnetic cell, which is twice as large as the crystal's primitive cell and folds its bands.", "Spin–orbit coupling, which is left out, may change this gap.", "An atomic sphere holds only a third to three quarters of a 4d or 5d ion's spin.", "The remaining notes are on the crystal's structure and ground state.", "The magnetic orders were compared without spin–orbit coupling, which is strong on Ir, and can change which is lowest.", "r²SCAN can choose the wrong magnetic order, or give one to a crystal that really has none."], "caution": "Some of these results are doubtful; see the notes after them.", "structure": {"cell": {"a": 18.866, "b": 5.789, "c": 11.166}, "sites": [["Ba", "4c", 0.026, 0.25, 0.1053], ["Ba", "4c", 0.0754, 0.25, 0.4691], ["Ba", "4c", 0.2489, 0.25, 0.8653], ["Ba", "4c", 0.3293, 0.25, 0.5403], ["Ba", "4c", 0.362, 0.25, 0.1841], ["Ga", "4c", 0.1891, 0.25, 0.233], ["Ir", "4c", 0.063, 0.25, 0.7856], ["Ir", "4c", 0.4385, 0.25, 0.7921], ["O", "4c", 0.1497, 0.25, 0.6853], ["O", "4c", 0.2302, 0.25, 0.0867], ["O", "4c", 0.2474, 0.25, 0.3605], ["O", "4c", 0.3988, 0.25, 0.9525], ["O", "4c", 0.471, 0.25, 0.6151], ["O", "8d", 0.0158, 0.0188, 0.6699], ["O", "8d", 0.1007, 0.0162, 0.8889], ["O", "8d", 0.1329, 0.5102, 0.2415]], "relaxed_in": "r²SCAN", "starting_structure": "a guess, made by putting other elements into another crystal's structure, and relaxing or resizing it with learned potentials"}, "values": {"band_gap_eV": 1.4, "gap_type": "direct", "least_direct_gap_eV": 1.4, "band_gap_with_spin_orbit_eV": null, "sizes_of_the_largest_moments_within_atomic_spheres_μB": {"Ir": 0.58, "O": 0.14}}, "ground_state": {"method": "r²SCAN", "program": "The DFT code, and the DFT code for spin–orbit coupling, in r²SCAN's locally collinear form", "energy_above_hull_meV_per_atom": 0, "band_gap_eV": 0.2, "band_gap_with_spin_orbit_eV": 0.26, "magnetic_order": "antiferromagnetic"}, "notes_on_the_results": {"notes": ["HSE06 can hold up moments and open a false gap in a compound of a 4d or 5d metal that is really a metal, as many ruthenates and molybdates are.", "HSE06 with spin–orbit coupling isn't set up here for magnets. The change that the coupling makes in r²SCAN would leave a gap of 1.44 eV, but what it does to this partly filled shell there needn't hold in HSE06.", "The remaining notes are on the crystal's structure and ground state.", "The two runs' gaps are 0.26 eV with the coupling and 0.22 eV without it. The gap with the coupling is given as it stands, so its difference from the ground state's own gap includes the change of PAW data. With the coupling, single spins ended up to 30° from their starting order and axis, so its changes include that.", "With spin–orbit coupling, Ir's spin density can point many ways within each atom, and r²SCAN has no unique form for that. The run with it takes the locally collinear form, which follows the spin's direction at each point. The gap and Ir's spin can depend strongly on that choice, and on the code. The projected form, which is the DFT code's default and takes only the spin along one axis, tends to give narrower gaps, and the multicollinear form wider ones. None is known to be the most accurate."]}, "run_times": {"this_property": ["HSE06 single point with band energies (152 atoms, 2 k-points, bands at 1 k-point, spin-polarised): 6.1 min on 32 vCPUs (Intel Xeon)."]}}